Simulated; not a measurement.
{"material": "amorphous SiO₂/largely crystalline HfO₂ with an oxide layer of 50% Tm and 50% Y", "family": "dipole layers between amorphous silica and largely crystalline hafnia", "design": {"dopant": "Y", "codopant": "Tm", "share": 50}, "added_cations_1e14_per_cm2": {"Tm": 3.63, "Y": 3.63}, "method": "Learned potentials made this structure. NEP89 quenched the two films, and PET-MAD relaxed them, and then, with every mass set to 25 u, melted the middle of the stack at 5000 K, held it at 3200 K for 4.5 ps, cooled it to 1400 K in 9 ps and then to 100 K, and relaxed it. r²SCAN in our DFT code at 500 eV (PAW, Γ point, dipole correction) then relaxed it for up to 12 steps, towards 0.12 eV/Å. Atoms tagged 0 stayed where the potentials put them, and those tagged 2 moved as one body. The undoped stacks' and crystalline oxides' values were calculated beforehand in our DFT code, with the same PAW files. A threshold shift is the vacuum step of a blank, which is the same stack with a layer of HfO₂, less this stack's. The learned potential is poor for open 4f shells, so it melted Lu in place of Tm, and only the DFT relaxation tells the two apart. There Tm is trivalent, with its 4f electrons held in the core, so their levels are left out of the gap.", "check_against_measurements": "This method missed its check: for six elements, differences between mean shifts were 0.32 V off, where 0.25 was allowed and predicting no change gives 0.44. That supports a large change's direction, and not its size. The other quantities are unchecked. No measured shift was compared for Tm. Measured with Y alone, in other stacks: −0.14 V for 0.1 nm of its oxide, and −0.22 V for 0.7 nm (Zheng et al., IEEE Transactions on Electron Devices, 2022).", "limits": "There is no silicon channel, gate metal or fixed charge, and the layer was put at the interface by hand. The potentials have no explicit long-range electrostatics. PET-MAD's energies favour large dipoles more than r²SCAN's do, so it probably exaggerates differences between layers. The slab's free faces can set its gap. The melt's height is fixed by an assumed volume for each oxide, which the added thickness mostly repeats.", "note": "This is one small glass. Its step scatters from glass to glass by 0.6 to 1.2 V, depending on the layer, so only the mean of many is a prediction. A state's shares are as our DFT code divides it among the atoms, and another division would give other shares.", "caution": "Some of these results are doubtful; see the notes after them.", "zero_of_the_shifts": "The blank only adds HfO₂ to HfO₂, which should shift nothing, yet its vacuum step lies 0.26 ± 0.05 V from that of the stack with no layer, for an unknown cause. So the zero of these shifts is unsure by about that much, and those from the blank were mostly more negative than the measured ones.", "threshold_shift_of_all_cells_V": {"mean": -0.305, "standard_error": 0.077, "cells": 127, "mean_from_the_stack_with_no_layer": -0.043}, "r2SCAN": {"vacuum_step_hafnia_less_silica_eV": -1.425, "slab_gap_eV": 4.145, "highest_filled_state_shares": {"O": 0.94, "Si": 0.0, "Hf": 0.05, "Y": 0.0, "Tm": 0.01}, "lowest_empty_state_shares": {"O": 0.4, "Si": 0.0, "Hf": 0.6, "Y": 0.0, "Tm": 0.0}, "threshold_shift_V": 0.029, "largest_force_left_eV_per_angstrom": 0.114, "dopants": {"Tm": {"effective_coordination_number": 4.72, "oxygen_bond_angstrom": 2.187, "share_of_its_oxygens_on_Si": 0.41, "share_of_its_oxygens_on_Hf": 0.53}, "Y": {"effective_coordination_number": 4.69, "oxygen_bond_angstrom": 2.249, "share_of_its_oxygens_on_Si": 0.59, "share_of_its_oxygens_on_Hf": 0.35}}, "Si_O_Si_bridges": 39, "oxygens_on_one_Si": 18, "O_O_bonds": 0}, "structure_from_the_learned_potentials": {"cell_angstrom": [10.5, 10.5, 29.0], "elements": "O O Si O Si O O O O O Si Si O O O O O O O Si O O Si O O O O O Si O O O O Si O Si O Si O O Si O O O Si O O O Si O Si Si Si Si Si O O O O O O O O O Si Si Si Si O Si O Si O O O Hf O O O O O O O Hf Hf O O O O O Hf Hf O O O O O O Hf Hf O O Hf O Hf O O Hf Hf O Hf Hf O O Hf O Hf O O Hf O O O O O O Hf O Hf O O Hf O O O Hf O Hf Hf O O Hf Hf O O Y Tm O O O O Y O Y O Tm O O Tm O Tm Y O O", "tags": "11101100100001111100010011001010101110101001101101000000001100000111111121221212111222211121221111211111122112211222122221212222112211121122211211111111111111111111", "positions_angstrom": [[9.698, 1.409, 13.217], [10.224, 4.122, 9.456], [1.379, 0.695, 9.342], [2.556, 7.418, 8.719], [3.318, 0.514, 14.13], [0.556, 8.194, 15.356], [2.048, 0.667, 7.892], [3.734, 3.728, 5.958], [1.477, 9.652, 9.816], [0.396, 8.59, 7.674], [4.088, 7.032, 8.368], [5.14, 9.681, 6.839], [4.251, 5.845, 7.281], [4.585, 10.234, 13.628], [8.127, 3.322, 13.152], [2.378, 4.232, 18.604], [0.087, 7.534, 9.967], [9.604, 5.532, 14.524], [7.866, 5.01, 7.569], [4.957, 4.532, 6.643], [5.914, 10.472, 8.041], [8.328, 10.483, 9.104], [1.022, 4.642, 8.532], [4.654, 8.32, 7.579], [7.195, 0.731, 12.85], [6.85, 8.861, 10.297], [7.579, 8.41, 7.87], [7.849, 2.363, 8.309], [2.054, 8.644, 15.918], [9.134, 9.117, 5.797], [3.19, 7.445, 15.558], [1.551, 3.405, 7.62], [5.204, 5.07, 11.84], [1.189, 8.236, 9.022], [0.66, 3.776, 16.486], [0.511, 4.503, 10.864], [9.328, 8.452, 12.835], [7.139, 3.821, 8.389], [3.596, 3.073, 12.217], [9.204, 5.132, 5.426], [2.26, 2.234, 11.86], [6.347, 9.361, 5.764], [3.873, 10.435, 6.166], [1.844, 4.993, 9.915], [7.857, 3.891, 17.563], [7.524, 7.031, 5.683], [7.258, 6.417, 11.505], [10.408, 1.368, 9.209], [2.306, 0.413, 6.308], [2.27, 1.562, 10.397], [7.704, 5.474, 6.021], [7.001, 9.549, 8.864], [0.225, 5.644, 5.814], [2.143, 3.384, 6.078], [7.676, 8.526, 6.244], [5.615, 3.677, 7.86], [6.231, 4.824, 5.614], [2.024, 1.841, 5.575], [5.054, 6.551, 9.639], [8.475, 2.01, 10.868], [0.423, 7.21, 5.358], [0.58, 5.734, 7.408], [1.295, 9.807, 5.642], [1.266, 4.502, 5.249], [0.193, 8.676, 6.083], [3.528, 6.934, 13.941], [6.076, 5.687, 10.608], [8.793, 1.494, 9.374], [6.878, 4.473, 9.87], [8.298, 1.827, 12.475], [1.011, 3.296, 11.877], [4.357, 4.275, 12.961], [9.086, 6.857, 21.916], [0.332, 0.416, 20.188], [7.337, 9.61, 23.69], [5.589, 8.321, 23.31], [3.354, 8.384, 19.688], [2.091, 4.337, 21.726], [3.779, 5.889, 20.034], [3.841, 1.927, 23.748], [0.859, 6.338, 17.673], [4.876, 4.866, 16.479], [1.954, 1.287, 18.406], [9.093, 3.078, 23.314], [0.338, 0.493, 22.216], [5.595, 4.329, 21.729], [0.342, 1.927, 23.743], [5.95, 8.9, 16.079], [0.598, 8.354, 19.649], [4.244, 2.622, 17.527], [9.087, 8.322, 23.308], [5.541, 6.923, 16.15], [3.834, 9.611, 23.684], [7.338, 7.17, 23.736], [7.546, 3.546, 15.986], [6.377, 1.291, 17.119], [3.686, 0.656, 20.076], [8.807, 5.215, 17.732], [7.338, 5.738, 22.21], [5.433, 2.912, 15.944], [5.841, 9.838, 18.808], [2.424, 7.638, 13.061], [5.424, 8.126, 19.747], [8.766, 10.426, 18.699], [1.908, 6.785, 19.363], [3.836, 7.172, 23.736], [3.838, 4.367, 23.682], [2.382, 2.6, 19.919], [9.065, 8.634, 19.594], [0.334, 9.613, 23.68], [3.837, 5.74, 22.21], [7.338, 9.928, 17.114], [7.371, 7.78, 20.175], [7.343, 1.925, 23.751], [3.839, 0.493, 22.222], [0.34, 4.368, 23.677], [4.52, 4.627, 18.564], [5.592, 9.58, 21.731], [2.089, 6.86, 21.912], [5.593, 3.076, 23.316], [2.091, 1.608, 21.928], [8.521, 8.204, 17.684], [5.588, 6.854, 21.92], [0.439, 5.695, 20.111], [2.086, 9.583, 21.726], [9.091, 4.332, 21.726], [2.092, 3.079, 23.312], [5.592, 1.604, 21.935], [2.036, 9.912, 19.358], [7.32, 6.477, 15.524], [9.089, 1.608, 21.93], [7.34, 0.49, 22.223], [0.342, 3.004, 19.816], [8.247, 10.044, 15.334], [8.982, 2.821, 18.078], [2.088, 8.324, 23.305], [5.152, 7.146, 14.005], [5.487, 1.478, 19.062], [0.338, 5.742, 22.204], [7.343, 4.366, 23.684], [9.083, 9.583, 21.73], [9.234, 1.644, 19.681], [0.218, 4.453, 18.339], [0.339, 7.172, 23.732], [4.361, 3.077, 19.919], [9.714, 3.111, 14.862], [9.462, 6.778, 16.367], [7.246, 1.457, 20.112], [2.216, 1.081, 13.026], [5.48, 3.818, 14.046], [10.226, 5.542, 11.766], [6.533, 9.475, 13.816], [3.313, 5.3, 13.714], [7.417, 5.295, 13.584], [2.342, 10.024, 15.048], [10.151, 10.234, 14.405], [0.308, 1.328, 15.612], [5.39, 6.793, 18.195], [8.71, 7.896, 10.863], [2.092, 9.061, 17.464], [2.028, 2.149, 16.525], [0.365, 6.938, 13.242], [6.5, 3.826, 18.44], [3.74, 1.804, 15.094]]}, "structure_after_r2SCAN": {"cell_angstrom": [10.5, 10.5, 29.0], "elements": "O O Si O Si O O O O O Si Si O O O O O O O Si O O Si O O O O O Si O O O O Si O Si O Si O O Si O O O Si O O O Si O Si Si Si Si Si O O O O O O O O O Si Si Si Si O Si O Si O O O Hf O O O O O O O Hf Hf O O O O O Hf Hf O O O O O O Hf Hf O O Hf O Hf O O Hf Hf O Hf Hf O O Hf O Hf O O Hf O O O O O O Hf O Hf O O Hf O O O Hf O Hf Hf O O Hf Hf O O Y Tm O O O O Y O Y O Tm O O Tm O Tm Y O O", "tags": "11101100100001111100010011001010101110101001101101000000001100000111111121221212111222211121221111211111122112211222122221212222112211121122211211111111111111111111", "positions_angstrom": [[9.451, 1.352, 13.059], [10.164, 4.085, 9.349], [1.335, 0.68, 9.309], [2.556, 7.418, 8.719], [3.163, 0.449, 13.943], [0.418, 8.172, 15.112], [2.048, 0.667, 7.892], [3.734, 3.728, 5.958], [1.447, 9.653, 9.815], [0.396, 8.59, 7.674], [4.088, 7.032, 8.368], [5.14, 9.681, 6.839], [4.251, 5.845, 7.281], [4.351, 10.134, 13.316], [7.947, 3.319, 12.999], [2.157, 4.104, 18.164], [0.121, 7.489, 9.96], [9.422, 5.554, 14.313], [7.866, 5.01, 7.569], [4.957, 4.532, 6.643], [5.914, 10.472, 8.041], [8.338, 10.449, 9.082], [1.022, 4.642, 8.532], [4.654, 8.32, 7.579], [6.888, 0.812, 12.668], [6.81, 8.866, 10.295], [7.579, 8.41, 7.87], [7.849, 2.363, 8.309], [1.906, 8.576, 15.71], [9.134, 9.117, 5.797], [3.042, 7.402, 15.322], [1.551, 3.405, 7.62], [4.977, 5.011, 11.611], [1.189, 8.236, 9.022], [0.443, 3.834, 16.169], [0.344, 4.464, 10.796], [9.275, 8.434, 12.633], [7.139, 3.821, 8.389], [3.4, 3.026, 12.168], [9.204, 5.132, 5.426], [2.065, 2.217, 11.804], [6.347, 9.361, 5.764], [3.873, 10.435, 6.166], [1.751, 4.97, 9.966], [7.646, 3.978, 17.281], [7.524, 7.031, 5.683], [7.102, 6.423, 11.507], [10.375, 1.352, 9.159], [2.306, 0.413, 6.308], [2.177, 1.603, 10.336], [7.704, 5.474, 6.021], [7.001, 9.549, 8.864], [0.225, 5.644, 5.814], [2.143, 3.384, 6.078], [7.676, 8.526, 6.244], [5.615, 3.677, 7.86], [6.231, 4.824, 5.614], [2.024, 1.841, 5.575], [5.077, 6.6, 9.594], [8.375, 2.014, 10.769], [0.423, 7.21, 5.358], [0.58, 5.734, 7.408], [1.295, 9.807, 5.642], [1.266, 4.502, 5.249], [0.193, 8.676, 6.083], [3.377, 6.938, 13.693], [6.002, 5.668, 10.559], [8.772, 1.468, 9.323], [6.887, 4.497, 9.856], [8.07, 1.83, 12.34], [0.801, 3.271, 11.854], [4.171, 4.28, 12.783], [8.83, 6.925, 21.566], [0.1, 0.482, 19.848], [7.08, 9.677, 23.339], [5.333, 8.388, 22.959], [3.148, 8.44, 19.481], [1.834, 4.405, 21.376], [3.43, 5.879, 19.668], [3.584, 1.995, 23.398], [0.651, 6.355, 17.334], [4.664, 4.893, 16.213], [1.736, 1.252, 18.061], [8.836, 3.146, 22.964], [0.082, 0.561, 21.865], [5.338, 4.396, 21.379], [0.086, 1.995, 23.392], [5.741, 8.941, 15.759], [0.331, 8.413, 19.379], [4.078, 2.599, 17.238], [8.831, 8.389, 22.958], [5.328, 6.966, 15.912], [3.577, 9.679, 23.333], [7.081, 7.237, 23.386], [7.35, 3.668, 15.698], [6.245, 1.336, 16.79], [3.442, 0.698, 19.751], [8.587, 5.292, 17.504], [7.082, 5.806, 21.859], [5.289, 2.922, 15.682], [5.608, 9.908, 18.467], [2.292, 7.677, 12.825], [5.195, 8.23, 19.444], [8.533, 10.473, 18.38], [1.666, 6.902, 18.999], [3.579, 7.239, 23.385], [3.582, 4.434, 23.331], [2.14, 2.599, 19.576], [8.811, 8.684, 19.296], [0.077, 9.68, 23.33], [3.58, 5.808, 21.859], [7.155, 9.956, 16.765], [7.125, 7.815, 19.871], [7.086, 1.993, 23.4], [3.582, 0.561, 21.871], [0.084, 4.436, 23.327], [4.269, 4.64, 18.264], [5.336, 9.647, 21.381], [1.832, 6.927, 21.561], [5.336, 3.143, 22.966], [1.835, 1.675, 21.577], [8.288, 8.252, 17.397], [5.332, 6.921, 21.569], [0.25, 5.738, 19.755], [1.829, 9.651, 21.375], [8.834, 4.4, 21.376], [1.835, 3.147, 22.962], [5.335, 1.672, 21.584], [1.804, 9.949, 19.084], [7.128, 6.542, 15.334], [8.832, 1.675, 21.58], [7.083, 0.558, 21.872], [0.115, 3.038, 19.493], [8.1, 10.002, 15.021], [8.763, 2.873, 17.736], [1.831, 8.391, 22.955], [4.993, 7.119, 13.743], [5.266, 1.508, 18.724], [0.081, 5.81, 21.854], [7.086, 4.433, 23.334], [8.826, 9.65, 21.379], [8.995, 1.692, 19.331], [0.008, 4.491, 18.03], [0.082, 7.24, 23.381], [4.12, 3.097, 19.605], [9.565, 3.1, 14.622], [9.255, 6.828, 16.095], [7.016, 1.499, 19.783], [1.973, 1.021, 12.919], [5.317, 3.852, 13.837], [9.981, 5.52, 11.601], [6.335, 9.445, 13.462], [3.105, 5.311, 13.489], [7.275, 5.289, 13.5], [2.235, 9.986, 14.934], [10.067, 10.215, 14.181], [0.198, 1.348, 15.37], [5.138, 6.867, 17.93], [8.656, 7.766, 10.716], [1.918, 8.864, 17.288], [1.9, 2.267, 16.262], [0.262, 6.91, 13.032], [6.28, 3.861, 18.14], [3.634, 1.755, 14.84]]}, "notes_on_the_results": {"known_limit": "Where our DFT code holds a lanthanide's 4f shell in the core, it uses pslibrary's PAW files with an added f projector. That projector was set by agreement with VASP, so a repeat in VASP isn't wholly independent. "}, "run_times": ["melt and quench of 2 cells with the learned potential PET-MAD, 64 runs (164 atoms): 2,358 to 5,002 s each on 4 vCPUs (AMD EPYC, Intel Xeon).", "r²SCAN relaxation in our DFT code, 128 runs (164 atoms): 153 to 1,364 s each on 16 vCPUs (AMD EPYC, Intel Xeon).", "HSE06 single point in our DFT code, 4 runs (164 atoms): 832 to 1,126 s each on 16 vCPUs (AMD EPYC, Intel Xeon)."]}